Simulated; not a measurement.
{"formula": "Bi2MgO5", "space_group": "Pbca", "property": "point defect", "of": {"defect": "S on O's site", "site": ["O", "8c", 0.1871, 0.5512, 0.4811]}, "method": {"name": "r²SCAN supercell at one k-point, searched from several starting structures in PBEsol, corrected for its size, and set against HSE06's band edges", "program": "VASP 6.6.1, with our DFT code for the band edges and the permittivity, and pydefect 0.10.1 for the correction"}, "notes": ["Each charge's spin was chosen at a k-point that splits degenerate levels, and in PBEsol unless another came close there, so a higher one may be the true one. An electron that might trap itself beside it wasn't sought. Only the nearest neighbours are listed, so longer bonds may be left out."], "caution": "Some of these results are doubtful; see the notes after them.", "structure": {"cell": {"a": 5.506, "b": 16.031, "c": 10.122}, "sites": [["Bi", "8c", 0.1134, 0.2478, 0.137], ["Bi", "8c", 0.1042, 0.0648, 0.8834], ["Mg", "8c", -0.053, 0.5987, 0.1438], ["O", "8c", 0.0262, 0.6797, 0.6889], ["O", "8c", 0.1049, 0.5119, 0.7694], ["O", "8c", 0.1806, 0.6353, 0.0058], ["O", "8c", 0.1871, 0.5512, 0.4811], ["O", "8c", 0.3197, 0.1699, 0.2714]], "relaxed_in": "r²SCAN", "starting_structure": "a calculated one from the Materials Project"}, "values": {"stable_charges": null, "transition_levels": null, "formation_energy_with_fermi_level_at_valence_band_top_eV": null, "formation_energy_with_fermi_level_in_mid_gap_eV": null}, "ground_state": {"method": "r²SCAN", "program": "our DFT code", "energy_above_hull_meV_per_atom": 34, "magnetic_order": "none"}, "notes_on_the_results": {"notes": ["Charges from +4 to −2 were calculated, in a supercell of 128 atoms whose images lie 11.0 Å apart. There, at one mean-value k-point, away from Γ, VASP relaxed 27 defect structures with PBEsol, and then, with r²SCAN, the best at each charge that the defect held. A relaxation stops, often at its first step in the second functional, once it is predicted to gain under 4 meV more in the first or 8 meV in the second, and that gain is counted. One that runs out of steps may have up to 50 meV left. The size correction (after Kumagai and Oba) uses a static permittivity of 16 to 22 by axis. Of three sites it is on the one that is lowest at a charge of 0, by 0.14 and 0.39 eV in PBEsol. Its other charges were started only there, and on another site its levels may differ. Of the five sites that O has, only three were calculated.", "The band edges are HSE06's, by our DFT code, 1.7 eV apart. Aligned by the mean electrostatic potential, HSE06's valence-band top lies 0.56 eV below r²SCAN's, and its conduction-band bottom 0.17 eV above r²SCAN's, whose gap is 0.93 eV with the supercell's settings. These values leave out spin–orbit coupling, which hardly changes the ground state's gap. Unless it is said below, a deep level stays put while those edges move, so its depth changes by that edge's shift.", "The defect's levels aren't settled, since at a charge of +3 a run didn't finish or didn't settle.", "The study goes on without counting those runs of the defect, so none of the numbers below is settled. As the Fermi level rises through the gap, the defect's charge goes from +4 to +3, then 0. (+4/+3) lies 0.74 eV above the valence-band top and 0.92 eV below the conduction-band bottom. (+3/0) isn't settled: at a charge of +2, a further electron may well be held like the one before it, but this method can't show by how much. The charge of 0 may not be stable at all, since the state at a charge of +1 may lie lower.", "At a charge of 0, it has 1 Mg at 2.45 Å, 2 Bi at 2.48 to 2.55 Å and 2 O at 2.83 to 2.85 Å, where O had 1 Mg at 2.06 Å, 2 Bi at 2.12 to 2.16 Å and 1 O at 2.63 Å, and lies 0.5 Å off the site. At a charge of +3, with one unpaired electron and 64% of the atoms' spin on one S, five O and two Bi, it has 2 O at 1.52 to 1.56 Å, where O had 1 Mg at 2.06 Å and 2 Bi at 2.12 to 2.16 Å (of which 2 Bi are now 3.13 to 3.28 Å away and 1 Mg is now 2.82 Å away), and lies 1.0 Å off the site, and one Mg atom has moved 1.2 Å away from the defect's site. At a charge of +4, it has 2 O at 1.53 to 1.57 Å, where O had 1 Mg at 2.06 Å and 2 Bi at 2.12 to 2.16 Å (of which 2 Bi are now 3.11 to 3.20 Å away and 1 Mg is now 2.69 Å away), and lies 1.0 Å off the site, and one O atom has moved 1.3 Å towards the defect's site.", "Formation energy, not settled: 8.19 eV with the Fermi level in mid-gap (4.95 eV at the valence-band top and 9.69 eV at the conduction-band bottom), with chemical potentials, counted from the elements at 0 K, of −6.95 eV for S and −0.04 eV for O, in equilibrium with solid Bi₄O₇ from the Materials Project, solid BiO₂ from the Materials Project, solid Bi₂Mg₄O₉ from Alexandria and solid Bi₆MgO₈(SO₄)₂ (structure by analogy). By these energies the crystal can't form from O₂ at 1000 K and 1 bar (−1.10 eV for O), so, of the growths that its competing phases allow, the one that needs the least of that gas is taken, whether or not it is the best. These energies put the crystal 34 meV per atom above its competing phases of other formulas, so it is taken as level with them, which narrows the chemical potentials' range or fixes them.", "At a charge of +4 the defect can capture an electron from the conduction-band bottom, which frees 0.92 eV. Its luminescence isn't settled, since its levels aren't, so these numbers are only for information. The atoms then move, by 5.1 amu^½ Å in mass-weighted distance, and give 0.48 eV to phonons, so the emission peaks at 0.44 eV. Of that relaxation, 0.08 eV is the correction for the cell's size, mostly for the ions' polarisation beyond it. The motion and its forces are only those within the cell. By the forces that set off that motion, the phonons' mean energy is 35 meV, and so the Huang–Rhys factor is 14. That makes the band 0.31 eV wide at half its height in the cold, and 0.40 eV at 300 K. The two states' parabolas cross 0.10 eV up, which is the classical barrier to capture without light. Any error in HSE06's gap passes into these energies.", "At a charge of +3 at least one starting structure didn't settle, or rearranged the whole cell, and is left out. The spin isn't settled, since with three unpaired electrons the charge of +3 lies only about 0.11 eV higher than with one.", "These further numbers aren't settled. By r²SCAN's own states, at +4, +3, +2, +1 and 0, the metastable (+2/+1) lies 0.58 eV below the conduction-band bottom, (+3/0) lies 0.33 eV below the conduction-band bottom and (+3/+2) lies 0.64 eV inside the conduction band.", "The remaining notes are on the crystal's structure and ground state.", "The crystal's relaxation moved far from the starting structure.", "At its size, the gap in r²SCAN is typically 20 to 40% too narrow, by our tests, and can be under half the real one."], "on_the_method": {"known_error": "This sort of defect wasn't checked systematically, but donors' levels deeper than 0.1 eV were 0.4 eV from measured ones on average, and anion vacancies' 0.6 eV; formation energies were 0.5 eV off for Schottky and Frenkel pairs, nearly all in halides, and a like calculation of neutral oxygen vacancies was 0.8 eV off."}}, "run_times": {"this_property": ["Our DFT code, r²SCAN single point (64 atoms, 12 k-points): 30 s on 4 vCPUs (Intel Xeon Platinum 8488C).", "Our DFT code, HSE06 single point with band energies (64 atoms, 8 k-points, bands at 1 k-point): 5.0 min on 32 vCPUs (AMD EPYC).", "Our DFT code, r²SCAN single point with band energies (64 atoms, 30 k-points, bands at 4 k-points): 49 s on 4 vCPUs (Intel Xeon 6975P-C).", "Our DFT code, r²SCAN DFPT Γ-point phonons, permittivity and Born charges with their ground state (64 atoms, 30 k-points, further k-points of its own for the field's response): 24 min on 16 vCPUs (AMD EPYC).", "pydefect, finite-size charge corrections, 40 runs: 2 to 20 s each on 4 vCPUs, summing to 3.5 min.", "Its runs, timed or not, include those on the perfect crystal, and any on an element, but not those behind its hull of competing phases."]}}